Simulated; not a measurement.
{"formula": "MgWO4", "space_group": "C2/c", "property": "spin–orbit splittings at the band edges", "method": {"name": "r²SCAN with spin–orbit coupling", "program": "dft", "known_error": "In our tests on 11 semiconductors with no atom heavier than tellurium, r²SCAN's split-off energies were typically 5% under the measured ones (in Carrier and Wei, arXiv:cond-mat/0403409), while its gaps are usually too narrow, and its spin splittings have had only one test against measurement (Sakano et al., arXiv:1205.3005)."}, "notes": ["The bands, and so the gap, were made self-consistent with spin–orbit coupling, with no atom moved.", "The crystal has an inversion, which with time reversal keeps every level twofold, so no band's spins are split.", "Coordinates of k are in the reciprocal axes of the conventional cell.", "The remaining notes are on the crystal's structure and ground state.", "In a wide-gap oxide of Ti, V, Nb, Ta, Mo or W, the gap in r²SCAN is typically 0 to 15% below the measured edge of absorption, by our tests."], "caution": "The crystal's structure or ground state is in some doubt; see the notes after the results.", "structure": {"cell": {"a": 10.778, "b": 5.69, "c": 4.845, "beta": 113.28}, "sites": [["Mg", "4c", 0.25, 0.25, 0], ["W", "4e", 0, 0.1932, 0.25], ["O", "8f", 0.1037, 0.0997, 0.653], ["O", "8f", 0.1249, 0.3759, 0.2068]], "relaxed_in": "r²SCAN", "starting_structure": "a calculated one from the Open Quantum Materials Database"}, "values": {"r²SCAN_gap_without_the_coupling_eV": 4.07, "r²SCAN_gap_with_the_coupling_eV": 4.04, "valence_top_at": "near k = (0.46, 0, −0.29)", "conduction_bottom_at": "near k = (0.35, 0.54, −0.14)", "valence_spin_splitting_meV": 0, "valence_spin_splitting_coefficient_α_eV_Å": 0, "conduction_spin_splitting_meV": 0, "conduction_spin_splitting_coefficient_α_eV_Å": 0}, "measured": ["Measured on MgWO4 (wolframite, monoclinic, P2/c): band gap 4.06 eV.", "Measured on MgWO4 (wolframite, P2/c): band gap 4.06 eV (direct, optical absorption)."], "ground_state": {"method": "r²SCAN", "program": "dft", "energy_above_hull_meV_per_atom": 92, "magnetic_order": "none"}, "notes_on_the_results": {"notes": ["Without the coupling, neither edge is a threefold level that lies clear of the other bands, so no split-off energy is given.", "The remaining notes are on the crystal's structure and ground state.", "The crystal lies 92 meV per atom above another structure of this formula, a measured one (COD 9013903) in space group P2/c."]}, "run_times": {"this_property": ["r²SCAN+SOC single point with band energies (12 atoms, 72 k-points, with a search for the band edges over many further k-points): 11 s on 16 vCPUs (AMD EPYC)."]}}